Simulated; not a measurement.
{"formula": "C18H17N3OS", "space_group": "P-1", "property": "electric field gradients and quadrupole couplings", "method": {"name": "r²SCAN+rVV10", "program": "dft", "known_error": "In our tests on 74 crystals, 83 quadrupole couplings of various elements lay typically 10% from the measured ones, and within 25% four times in five, though small ones can be far off."}, "notes": ["The gradients are for atoms at rest. Vzz is the tensor's principal value of largest size. A coupling is the size of eQVzz/h, for the isotope's tabulated quadrupole moment Q (Stone, IAEA, INDC(NDS)-0833, 2021). A site's number counts its element's sites in the structure's order.", "Our tests had no ²H, and no ¹⁴N in a molecule. Where water or a CH₃, NH₃ or NH₄ group turns, a measured coupling is an average, and can be far smaller.", "The remaining notes are on the crystal's structure and ground state.", "In a crystal of molecules, the gap in r²SCAN+rVV10 was typically 35 to 45% narrower than by G₀W₀ in our tests."], "caution": "Some of these results are doubtful; see the notes after them.", "values": {"sites": {"C1": {"Vzz_1e21_V_per_m2": 0.67, "asymmetry": 0.47}, "C2": {"Vzz_1e21_V_per_m2": 3.1, "asymmetry": 0.26}, "C3": {"Vzz_1e21_V_per_m2": 2.52, "asymmetry": 0.14}, "C4": {"Vzz_1e21_V_per_m2": -2.03, "asymmetry": 0.28}, "C5": {"Vzz_1e21_V_per_m2": 2.26, "asymmetry": 0.75}, "C6": {"Vzz_1e21_V_per_m2": 2.7, "asymmetry": 0.21}, "C7": {"Vzz_1e21_V_per_m2": -1.09, "asymmetry": 0.42}, "C8": {"Vzz_1e21_V_per_m2": 2.48, "asymmetry": 0.29}, "C9": {"Vzz_1e21_V_per_m2": 3.07, "asymmetry": 0.08}, "C10": {"Vzz_1e21_V_per_m2": 3.27, "asymmetry": 0.82}, "C11": {"Vzz_1e21_V_per_m2": 2.8, "asymmetry": 0.07}, "C12": {"Vzz_1e21_V_per_m2": 0.75, "asymmetry": 0.61}, "C13": {"Vzz_1e21_V_per_m2": 2.1, "asymmetry": 0.8}, "C14": {"Vzz_1e21_V_per_m2": 3.15, "asymmetry": 0.19}, "C15": {"Vzz_1e21_V_per_m2": 0.68, "asymmetry": 0.11}, "C16": {"Vzz_1e21_V_per_m2": 2.76, "asymmetry": 0.12}, "C17": {"Vzz_1e21_V_per_m2": 2.72, "asymmetry": 0.25}, "C18": {"Vzz_1e21_V_per_m2": 3.08, "asymmetry": 0.28}, "H1": {"Vzz_1e21_V_per_m2": 2.84, "asymmetry": 0.03, "isotope": "2H", "quadrupole_coupling_size_MHz": 0.197, "highest_NQR_line_MHz": 0.149}, "H2": {"Vzz_1e21_V_per_m2": 2.9, "asymmetry": 0.06, "isotope": "2H", "quadrupole_coupling_size_MHz": 0.2, "highest_NQR_line_MHz": 0.153}, "H3": {"Vzz_1e21_V_per_m2": 2.8, "asymmetry": 0.03, "isotope": "2H", "quadrupole_coupling_size_MHz": 0.193, "highest_NQR_line_MHz": 0.147}, "H4": {"Vzz_1e21_V_per_m2": 2.76, "asymmetry": 0.02, "isotope": "2H", "quadrupole_coupling_size_MHz": 0.19, "highest_NQR_line_MHz": 0.144}, "H5": {"Vzz_1e21_V_per_m2": 2.72, "asymmetry": 0.21, "isotope": "2H", "quadrupole_coupling_size_MHz": 0.188, "highest_NQR_line_MHz": 0.151}, "H6": {"Vzz_1e21_V_per_m2": 2.87, "asymmetry": 0.06, "isotope": "2H", "quadrupole_coupling_size_MHz": 0.198, "highest_NQR_line_MHz": 0.152}, "H7": {"Vzz_1e21_V_per_m2": 2.81, "asymmetry": 0.03, "isotope": "2H", "quadrupole_coupling_size_MHz": 0.195, "highest_NQR_line_MHz": 0.147}, "H8": {"Vzz_1e21_V_per_m2": 2.88, "asymmetry": 0.08, "isotope": "2H", "quadrupole_coupling_size_MHz": 0.199, "highest_NQR_line_MHz": 0.153}, "H9": {"Vzz_1e21_V_per_m2": 2.88, "asymmetry": 0.1, "isotope": "2H", "quadrupole_coupling_size_MHz": 0.199, "highest_NQR_line_MHz": 0.154}, "H10": {"Vzz_1e21_V_per_m2": 2.86, "asymmetry": 0.06, "isotope": "2H", "quadrupole_coupling_size_MHz": 0.198, "highest_NQR_line_MHz": 0.151}, "H11": {"Vzz_1e21_V_per_m2": 2.79, "asymmetry": 0.04, "isotope": "2H", "quadrupole_coupling_size_MHz": 0.193, "highest_NQR_line_MHz": 0.146}, "H12": {"Vzz_1e21_V_per_m2": 2.82, "asymmetry": 0.03, "isotope": "2H", "quadrupole_coupling_size_MHz": 0.195, "highest_NQR_line_MHz": 0.147}, "H13": {"Vzz_1e21_V_per_m2": 2.82, "asymmetry": 0.04, "isotope": "2H", "quadrupole_coupling_size_MHz": 0.195, "highest_NQR_line_MHz": 0.148}, "H14": {"Vzz_1e21_V_per_m2": 2.79, "asymmetry": 0.02, "isotope": "2H", "quadrupole_coupling_size_MHz": 0.193, "highest_NQR_line_MHz": 0.146}, "H15": {"Vzz_1e21_V_per_m2": 2.87, "asymmetry": 0.05, "isotope": "2H", "quadrupole_coupling_size_MHz": 0.198, "highest_NQR_line_MHz": 0.152}, "H16": {"Vzz_1e21_V_per_m2": 2.75, "asymmetry": 0.02, "isotope": "2H", "quadrupole_coupling_size_MHz": 0.19, "highest_NQR_line_MHz": 0.144}, "H17": {"Vzz_1e21_V_per_m2": 2.87, "asymmetry": 0.07, "isotope": "2H", "quadrupole_coupling_size_MHz": 0.199, "highest_NQR_line_MHz": 0.153}, "O": {"Vzz_1e21_V_per_m2": -14.4, "asymmetry": 0.15, "isotope": "17O", "quadrupole_coupling_size_MHz": 8.89, "highest_NQR_line_MHz": 2.66}, "N1": {"Vzz_1e21_V_per_m2": -9.28, "asymmetry": 0.43, "Vzz_axis": "at 44° to its shortest bond (to C)", "isotope": "14N", "quadrupole_coupling_size_MHz": 4.58, "highest_NQR_line_MHz": 3.93}, "N2": {"Vzz_1e21_V_per_m2": -7.23, "asymmetry": 0.91, "Vzz_axis": "at 47° to its shortest bond (to C)", "isotope": "14N", "quadrupole_coupling_size_MHz": 3.57, "highest_NQR_line_MHz": 3.49}, "N3": {"Vzz_1e21_V_per_m2": -6.99, "asymmetry": 0.47, "Vzz_axis": "at 89° to the line to its nearest atom, an H", "isotope": "14N", "quadrupole_coupling_size_MHz": 3.46, "highest_NQR_line_MHz": 3.0}, "S": {"Vzz_1e21_V_per_m2": 16.0, "asymmetry": 0.61, "isotope": "33S", "quadrupole_coupling_size_MHz": 26.9, "highest_NQR_line_MHz": 14.3}}}, "structure": {"cell": {"a": 8.387, "b": 8.935, "c": 10.614, "alpha": 85.19, "beta": 71.49, "gamma": 79.34}, "sites": [["C", "2i", 0.0064, 0.2853, 0.0272], ["C", "2i", 0.0872, 0.2357, 0.1345], ["C", "2i", 0.0914, 0.0878, 0.1876], ["C", "2i", 0.1464, 0.8916, 0.3555], ["C", "2i", 0.1562, 0.0431, 0.2937], ["C", "2i", 0.1558, 0.3387, 0.186], ["C", "2i", 0.1667, 0.6597, 0.48], ["C", "2i", 0.226, 0.1476, 0.3424], ["C", "2i", 0.2269, 0.2941, 0.2878], ["C", "2i", 0.3134, 0.5321, 0.6283], ["C", "2i", 0.3041, 0.255, 0.6938], ["C", "2i", 0.3123, 0.9748, 0.7465], ["C", "2i", 0.3476, 0.3939, 0.7086], ["C", "2i", 0.3513, 0.1262, 0.7659], ["C", "2i", 0.4095, 0.7139, 0.0401], ["C", "2i", 0.4394, 0.4047, 0.796], ["C", "2i", 0.4413, 0.1401, 0.8531], ["C", "2i", 0.4875, 0.278, 0.869], ["H", "2i", 0.0012, 0.8116, 0.0255], ["H", "2i", 0.0406, 0.0056, 0.1484], ["H", "2i", 0.078, 0.3614, 0.9543], ["H", "2i", 0.1237, 0.6534, 0.9302], ["H", "2i", 0.1164, 0.458, 0.5763], ["H", "2i", 0.1527, 0.4548, 0.1462], ["H", "2i", 0.2182, 0.9872, 0.6939], ["H", "2i", 0.2762, 0.1155, 0.4251], ["H", "2i", 0.2349, 0.2439, 0.6255], ["H", "2i", 0.2814, 0.3741, 0.3263], ["H", "2i", 0.2916, 0.7969, 0.0676], ["H", "2i", 0.264, 0.915, 0.8413], ["H", "2i", 0.375, 0.6012, 0.0448], ["H", "2i", 0.4263, 0.9001, 0.689], ["H", "2i", 0.4745, 0.5135, 0.8041], ["H", "2i", 0.48, 0.7392, 0.9369], ["H", "2i", 0.4801, 0.0392, 0.9077], ["O", "2i", 0.3889, 0.64, 0.6193], ["N", "2i", 0.055, 0.7979, 0.3348], ["N", "2i", 0.0655, 0.6645, 0.4064], ["N", "2i", 0.1966, 0.5372, 0.5607], ["S", "2i", 0.2575, 0.8206, 0.4664]], "relaxed_in": "r²SCAN+rVV10", "starting_structure": "a measured one from the Crystallography Open Database"}, "ground_state": {"method": "r²SCAN+rVV10", "program": "dft", "energy_above_hull_meV_per_atom": 183, "magnetic_order": "none"}, "notes_on_the_results": {"notes": ["By Löwdin's projections, N1's p orbital along the axis of Vzz holds 1.55 electrons, and the two across it 1.11 each on average; N2's p orbital along the axis of Vzz holds 1.51 electrons, and the two across it 1.15 each on average; N3's p orbital along the axis of Vzz holds 1.57 electrons, and the two across it 1.24 each on average. These counts move charge from anions to cations, so they compare only between sites with like neighbours, and to about 0.03 electron. In our tests such counts followed large changes of a gradient, but not always those of about 10%.", "Where the asymmetry is near 1, Vzz's sign and axis say little.", "The remaining notes are on the crystal's structure and ground state.", "Its volume ends 8% smaller than in the measured structure from which it began. The calculation leaves out thermal and zero-point expansion."]}, "run_times": {"this_property": ["r²SCAN+rVV10 single point with electric field gradients (80 atoms, 72 k-points): 66 s on 16 vCPUs (Intel Xeon).", "r²SCAN+rVV10 single point (80 atoms, 72 k-points): 2.1 min on 16 vCPUs (Intel Xeon).", "Together these used 51 vCPU-minutes."]}}